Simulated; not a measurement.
{"formula": "Pd(BF4)2", "space_group": "C2/m", "property": "refractive index and optical absorption", "method": {"name": "r²SCAN+rVV10 by independent particles, moved to HSE06's gap, without excitons, local fields, phonons or spin–orbit coupling", "program": "dft", "known_error": "We have no test on magnets, and in our tests on 54 other crystals with direct gaps over 1.2 eV, it missed the refractive index measured below the gap by 3% on average."}, "notes": ["In a magnet one shift for all transitions is crude, and those within an ion's own shell, which colour many such crystals, are missing. Local fields would lower the index and the absorption most for light polarised perpendicular to its chains.", "The onsets share the error of HSE06's gap. In our one test on a magnet of a 4d or 5d metal HSE06's gap was about 2 eV wider than the measured one, and in 44 magnetic insulators of 3d metals it missed by 0.7 eV on average.", "The remaining notes are on the crystal's structure and ground state.", "Without a U, the gap in r²SCAN+rVV10 of a compound with moments on an open d shell can be several times too narrow.", "r²SCAN+rVV10 can choose the wrong magnetic order, or give one to a crystal that really has none."], "caution": "Some of these results are doubtful; see the notes after them.", "values": {"refractive_index_at_long_wavelengths": 1.48, "electronic_permittivity": 2.18, "refractive_index_at_589_nm": 1.49, "refractive_index_at_589_nm_by_polarisation": {"along b": 1.43, "at 47° from a": 1.48, "at 32° from c": 1.56}, "birefringence_at_long_wavelengths": 0.112, "birefringence_at_589_nm": 0.126, "abbe_number": 48, "onset_of_direct_absorption_at_1_per_μm_eV": 4.25, "onset_above_band_gap_eV": 0.01, "onset_of_direct_absorption_at_10_per_μm_eV": 5.78, "direct_absorption_at_589_nm_per_μm": 0, "efficiency_of_an_ideal_solar_cell_0.5_μm_thick_by_direct_absorption_percent": 0.0}, "structure": {"cell": {"a": 9.418, "b": 5.531, "c": 5.03, "beta": 104.73}, "sites": [["Pd", "2a", 0, 0, 0], ["B", "4i", 0.2017, 0, 0.6777], ["F", "4i", 0.1695, 0, 0.387], ["F", "4i", 0.3487, 0, 0.7835], ["F", "8j", 0.1312, 0.2022, 0.7657]], "relaxed_in": "r²SCAN+rVV10", "starting_structure": "a calculated one from the Alexandria database"}, "ground_state": {"method": "r²SCAN+rVV10", "program": "dft", "energy_above_hull_meV_per_atom": 7, "magnetic_order": "antiferromagnetic"}, "notes_on_the_results": {"notes": ["Every transition is moved up by 1.85 eV, which makes the least direct gap 4.24 eV, as in HSE06. That is also its band gap, to within 0.02 eV.", "The transition across r²SCAN+rVV10's least direct gap is forbidden or nearly so: its Kane energy 2|p|²/m is under 0.01 eV. No transition at that point up to 3.0 eV higher has a mean Kane energy of 1 eV.", "Some polarisation reaches 1 per μm at 4.24 eV, but from 4.64 to 4.89 eV none does, and only at 5.89 eV do they all. The first polarisation lies at 21° from a and the last along b, 90° apart. In between, the strongest absorption falls back to 0.00 per μm, at 4.83 eV.", "Up to 11 eV, the mean ε₂, smoothed by 0.1 eV, has peaks of 2.4 at 6.1 eV, 0.56 at 8.1 eV and 0.33 at 10.3 eV.", "A weaker band lies below the main absorption, and the onset at 1 per μm may be either's.", "The remaining notes are on the crystal's structure and ground state.", "The crystal's relaxation moved far from the starting structure."]}, "run_times": {"this_property": ["HSE06 single point with band energies (22 atoms, 30 k-points, bands at 5 k-points, spin-polarised): 49 s on 16 vCPUs (AMD EPYC).", "r²SCAN+rVV10 single point with independent-particle optics, 2 runs (22 atoms, 162 k-points, spin-polarised): 31 s (1 k-point for the optics, 40 empty bands) and 8.4 min (69 empty bands, k·p interpolation between the k-points) on 16 vCPUs (AMD EPYC).", "Together these used 2.6 vCPU-hours."]}}